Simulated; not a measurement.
{"film": "Mo", "face": "Mo(111)", "precursor": "Mo(CH2CHCH2)Cp(CO)2", "co_reactants": ["N2H4"], "abbreviations": {"CpH": "cyclopentadiene, C5H6", "Cp": "cyclopentadienyl, C5H5"}, "about": "A calculated cycle of thermal atomic layer deposition (ALD), in growth on one face of the film itself, so it says nothing of nucleation on another material. Its values are calculated, and use a measurement only where they say so. The precursor and the process may never have been tried, and volatility wasn't calculated. * marks an adsorbed species, (g) a gas and (s) a solid. Formulas show which atoms are joined, and no multiple bonds.", "caveat": "In rev-vdW-DF2's tests of this slab with Cl, CO and an adatom, a finer k-mesh than the energies' moved an energy of adsorption by up to 0.03 eV (1.5%), a wider cell (where the site was the same) by 0.010 eV (0.6%), and more held layers by 0.06 eV (3.7%), where the percentages are of those energies' mean size.", "series": ["Thermal ALD on Mo(111) with N2H4, in which the metal's precursor changes", "Thermal ALD on Mo(111) from Mo(CH2CHCH2)Cp(CO)2, in which the co-reactant changes", "Thermal ALD from Mo(CH2CHCH2)Cp(CO)2 and N2H4, in which the film or its face changes"], "conditions": "Mo(CH2CHCH2)Cp(CO)2 at 10 Pa for 2 s, then N2H4 at 100 Pa for 10 s, each followed by 5 s in vacuum.", "method": {"slab": "The slab was cut from the crystal at rev-vdW-DF2's lattice (a = 3.149 Å), and is 9.7 Å thick, with its lowest 50% of atoms held. In rev-vdW-DF2 its surface energy is 8% above that of the lowest face that was tried, (110).", "dft": "Plane-wave PAW DFT in our DFT code. Each adsorbed fragment and each step was calculated alone on a slab about 11 to 14 Å wide. Learned potentials proposed poses and paths, and rev-vdW-DF2 gave the structures and the adsorbates' harmonic vibrations. r²SCAN+rVV10, optB88-vdW and RPBE are single points on those. optB88-vdW is close kin to rev-vdW-DF2, so their agreement shows little. RPBE has no dispersion, and can leave a molecule unbound on those structures, which acts as a false barrier to its landing, so its kinetics means little for bulky precursors.", "network": "The steps were listed by rule: the loss of each ligand, the scissions of small fragments, chosen transfers of H and of ligands, and the ways to volatile products. A step outside that list may be faster. A metal complex or silane that any of our cycles doses is taken only in the pose in which it lands, even where a step makes it on the face. Some have a form that is lower by 0.2 to about 2 eV, so such a step can be far too slow. A larger ligand breaks down only by the one or two routes that a rough search with the learned potential PET-MAD found easiest, and takes H in one order. That choice matters: for one Ru precursor, adding other cycles' carbon fragments cut the growth 7 to 600 times, and the precursor's own deposition thousands of times.", "rates": "Harmonic transition-state theory, on the adsorbates' own modes less a saddle's lowest, with those under 50 cm⁻¹ raised to that, and ideal gases with their full entropy. There's no tunnelling, and equivalent paths count once. Diffusion and a molecule's landing in its adsorbed state are assumed to have no barrier. An atom joins or leaves a solid, with no barrier, as a bare adatom. On a flat face a lone one usually lies well above the solid, so the last ligand may leave more easily at a real step or island. A metal atom can also do so with one of the face's O, as at a kink, and in a further run with one halogen. Either can give etching, which may or may not be real. Where DFT's layers of a compound film's own elements, or of Al or Zn, gather into islands, atoms also pass straight between those and the solids, which can speed etching as well as growth, though a step's values are a lone adatom's. Other atoms first have to leave theirs.", "simulation": "Our own mean-field rate equations, with 15 sites a nm² and nothing fitted to measurements, ran from the clean face for up to 100 cycles. Residues can go on building up for thousands, so even a growth that isn't marked as still changing may later fall, or stop. By-products never return, one with a metal, Si or B but no C or H leaves no faster than its vapour pressure in that functional allows (where it isn't also a reactant, and the calculated solids and 100 Pa of O2 can make it up; RPBE's is often many powers of ten above the others', and can give false etching), and the face keeps its structure. In a cycle, residues stay on top and block the face, and a solid that their chemical potentials favour is only noted. The precursor was also run by itself, on the steps that all its cycles on this face share, and once more with its metal's carbides, nitrides, oxides and phosphides free to grow and one atomic layer of the film within reach. Any carbon of its own can also become graphite, with no barrier, in a third such run, and in no other. In those three its own O, and its N except on a nitride, are crowded as its other fragments are. No other solid has a surface of its own, so the model can miss the growth of an oxide that ends a real window. The cycles ended sooner only where they repeated exactly, or were very slow to integrate. Any others are marked as still changing if their deposit varied by over 5% plus 0.005 atoms a nm² in the last 30, unless they swing. A swing's mean can depend on the time steps. Bare foreign adatoms that are under 1e-20 a site name no solid, unless the face also holds islands of them, or bare carbon chains.", "crowding": "A fragment's binding weakens as in DFT's layers of it, or of one with the same two or more atoms other than H, and steeply beyond the densest, which a small cell can make too sharp for a large ligand. Any other, and NH3, is raised by the layer's spreading pressure times its van der Waals footprint, and if it's volatile by at most its binding. Any attraction in DFT's layers is left out, unless single atoms gather into islands. A gas with a calculated vapour pressure counts as volatile above 1e-4 Pa, a sharp switch that can itself start or stop the growth. Only this cycle's own layers lend their curves, so another cycle on this face may crowd the same fragment differently. A molecule that may lie on top of the layer takes almost no room, so one that evaporates slowly can pile up past a layer. A metal complex's saddle is raised as its reactants are, and any other by the mean of its two sides. There are no hydrogen bonds between unlike species, so NH3 and H2O are hindered too much. In 5678 of our rev-vdW-DF2 calculations of a fragment or a saddle in a layer of another, made after this rule was chosen, the mean rise was 0.52 eV, and 0.80 eV by this rule, whose mean error was 0.50 eV (77% of the rises' mean size). 40% of those layers were of O, CO, Cl or F, and 75% on pure metals. A full layer can jam, since a step's products need their whole size in it, which can give a false lack of growth. Growth can be very sensitive to those sizes: making one residue 7% smaller cut one cycle's a hundredfold, and giving fragments that differ only in H their own sizes, in place of one, moved some onsets by over 200 K, in several functionals alike. The model also assumes that H crowds only H, that bare metal atoms crowd only each other, that a co-reactant's own O, N, halogen, Si, B, Al or Zn species crowd only each other (but for O beside a halide or oxide precursor), and that all the rest crowd each other. In DFT's layers those groups do crowd each other. The assumption stands in for a real layer's defects and for reactions on top of it, so the groups' amounts can add up to more than a real face holds. One further run has a single group. Where a layer was calculated in two cells, and its lone fragment binds more strongly in the wider one than in the narrower, that gain is left out, as is any smaller repulsion."}, "checks_against_measurements": ["This model missed our pass mark against published processes (70% of each outcome right, and temperatures within 50 K, better than guessing their median and 75% in order). So did an earlier version, whose cases guided its changes. It ran at its own doses, on flat faces, and is fitted to no case, but wasn't built blind to any. Growth counted, self-limited or not, at any temperature that the paper tried, unless one foreign solid stayed favoured. The figures are rev-vdW-DF2's. Its new cases are too few for a pass. Of 6 processes that grew the metal, it grew it in 3, but all of those are just old cases with one more dose. In 6 that grew an oxide or a nitride, it grew no metal, but nothing else either. For 7 precursors, its temperatures of decomposition were a mean 219 K from the published ones (42% of the absolute temperature; +162 K with its sign), or 120 K (23%; +40 K) if their carbon can become graphite, against 85 K for guessing their median. Many of the published ones are only upper bounds, and one is disputed. On the old cases, which are no test of the changes, it grew the metal in 19 of the 24 that did (RPBE in 4, and rev-vdW-DF2 in 2 if every adsorbate crowds every other), and wrongly in 3 of the 11 that didn't. It was off by 78 K (16%; +58 K) in 18 lowest reported temperatures of growth, against 47 K for guessing, and by 267 K (50%; +255 K) in 8 of decomposition, or 126 K (24%; +37 K) with graphite, against 86 K. Temperatures outside 50 to 650 °C count as those ends, and without graphite 9 of the 15 precursors didn't decompose below 650 °C. Most of the processes that grew the metal burn the ligands of Ru, Rh or Ir, and none confirms the model's growth from a chloride, or of a silicide or an aluminide.", "The model also missed our pass mark on published processes for Co, Cu, Ni, Pt, W and four nitrides, with no silicide or aluminide among them. They were listed beforehand, but the model was then changed after runs on closely related cycles, and a few weren't calculated. In rev-vdW-DF2 it grew the metal in 13 of 15 that did (7 if every adsorbate crowds every other, and 4 in RPBE), though two of those were only a Cu precursor's own decomposition. The count stayed at 13 until more of nitrogen's steps were added, which made it 14, but that came after these results had been seen, so the gain is no test. It grew the metal in just 2 of 12 more that had been set aside as poorer tests. It grew a conducting nitride in 2 of 10 that did, and only from 450 °C. Of 28 that gave an oxide, another nitride or nothing, it wrongly grew the conductor in 11 (4 with that crowding), and nothing in 14. With O₂ or O₃ as the only co-reactant, all 12 processes of Co, Cu, Ni and W really gave oxides, but it gave the metal in 7. It was off by a mean 122 K (23% of the absolute temperature; +89 K with its sign) in 11 lowest reported temperatures of growth, most of all on the nitrides, against 79 K for guessing their median. In 11 temperatures of decomposition, many only bounds and none on Cu or Ni, it was off by 264 K (51%; +264 K), or 135 K (26%; +84 K) with graphite, against 66 K. Those figures count as 650 °C the 2 that didn't grow below that, and the 7 that didn't decompose (1 with graphite).", "Against the tabulated enthalpies of 26 whole reactions of 12 precursors (halides, carbonyls and RuO₄), for each molecule of precursor, the mean absolute error was 1.57 eV (47% of the mean size) in rev-vdW-DF2, 1.59 (47%) in r²SCAN+rVV10, 1.94 (57%) in optB88-vdW and 1.76 (52%) in RPBE. Every one was too far uphill in every method, so the methods' spread doesn't show this error. VASP repeated three of them in all but RPBE, and was a further 0.05 to 0.36 eV uphill (2% to 13% of the error). In rev-vdW-DF2, 93 differences between them of over 0.3 eV (5.1 on average) were 15% off, and 95% had the right sign. So rev-vdW-DF2 missed our pass mark (0.5 eV and 15%). For 3 that burn two precursors' ligands, the mean absolute error was 5.53 eV (8.9% of the mean size) in rev-vdW-DF2, 4.46 (7.1%) in r²SCAN+rVV10, 5.67 (9.1%) in optB88-vdW and 4.88 (7.8%) in RPBE. So rev-vdW-DF2 missed our pass mark (the same).", "Against 15 barriers of small molecules on Ru, Rh, Ir and NiAl, derived from measurements (three are those of functionals that match molecular beams, one of them RPBE), the mean absolute error was 0.41 eV (46% of the mean size) in rev-vdW-DF2, 0.50 (55%) in r²SCAN+rVV10, 0.35 (39%) in optB88-vdW and 0.16 (18%) in RPBE. On average rev-vdW-DF2 put the 7 from the gas 0.56 eV (77%) too low, the 5 splittings on the surface 0.29 eV (31%) too low and the 3 recombinations 0.28 eV (22%) too high. In rev-vdW-DF2, 29 differences between them of over 0.2 eV (0.87 on average) were 58% off, and 86% had the right sign. So rev-vdW-DF2 missed our pass mark (0.2 eV and 25%, with differences under 50% off and 85% right in sign). RPBE met it. Trends between faces are barely tested. No measured case had a halogen, a precursor or a large ligand, or was on Mo or a silicide.", "Against 9 binding energies of H, O and small molecules on Ru, Rh and Ir, derived from measurements, the mean absolute error was 0.33 eV (29% of the mean size) in rev-vdW-DF2, 0.49 (43%) in r²SCAN+rVV10, 0.33 (29%) in optB88-vdW and 0.29 (25%) in RPBE. In rev-vdW-DF2, all of them were too strong. RPBE's error is mostly that of NH₃ and two alkanes, which it binds too weakly or not at all. In rev-vdW-DF2, 7 differences between them of over 0.2 eV (0.61 on average) were 25% off, and 100% had the right sign. So rev-vdW-DF2 missed our pass mark (0.2 eV and 25%, with differences under 50% off and 85% right in sign). Trends between faces are barely tested. No measured case had a halogen, a precursor or a large ligand, or was on Mo or a compound."], "this_network": {"fragments": 85, "steps": {"with a saddle": 132, "with an estimated top": 3, "dropped, since a fragment of theirs falls apart by itself": 1}, "layers": 19}, "how_steps_are_given": "Each functional's list is the reaction energy and the barrier (electronic, in eV), and log10 of the rate constant per second at 200, 300 and 400 °C. All are for the bare face, and count from reactants that lie apart, so crowding changes them. A rate is the constant times each reactant's coverage, and a landing's is for one site at its dose's pressure. The bonds and the prefactor are rev-vdW-DF2's, and the prefactor goes with the electronic barrier at 300 °C. The lists of fastest steps rank only scissions, chosen transfers and desorption, and not additions or most other reverse steps, which may be faster.", "cycle": {"simulation": "rev-vdW-DF2's at 400 °C", "outcome": "no growth of Mo, with solid MoC favoured", "route": "A closed route for one unit of film, which doesn't run at any useful rate. It's pieced together from the commonest steps in any of that simulation's cycles, with a preference for taking up a co-reactant and for ordinary by-products.", "net": {"reaction": "Mo(CH2CHCH2)Cp(CO)2(g) + 7 N2H4(g) → Mo(s) + CH3CHCH2(g) + 5 HCN(g) + 2 CO(g) + 9 NH3(g)", "electronic energy, and free energy at 200, 300 and 400 °C with each gas at 1 bar, in eV": {"rev-vdW-DF2": [-1.38, -9.04, -10.45, -11.86], "r²SCAN+rVV10": [-1.21, -8.87, -10.29, -11.69], "optB88-vdW": [-1.85, -9.51, -10.92, -12.33], "RPBE": [-3.33, -10.99, -12.4, -13.81]}, "agreement": "The functionals agree on the sign at 300 °C, where they differ by up to 2.11 eV, or 19% of its mean size.", "by_other_methods": {"about": "Enthalpy at 298 K, partly from measurement. The gases and the solid's free atoms are in each method, in Gaussians, with rev-vdW-DF2's vibrations. The atoms condense by their elements' measured enthalpies of sublimation (CRC Handbook, 2000), and a compound forms from its elements in rev-vdW-DF2. It has no spin–orbit coupling, whose lowering of a heavy atom would put deposition further downhill. No rate or simulation uses it. Against the tabulated enthalpies of 12 reductions of gaseous halides and oxides by H₂, the mean absolute error was 0.46 eV (20% of the mean size) in ωB97M-V, 0.55 (23%) in ωB97M(2) and 0.35 (15%) in CCSD(T). So ωB97M-V missed our pass mark (0.5 eV and 15%). On the 26 reactions by which the slabs' methods were checked, the mean absolute error was 0.72 eV (21% of the mean size) in ωB97M-V, 0.85 (25%) in ωB97M(2) and 0.32 (9.4%) in CCSD(T). On the 3 that burn ligands, the mean absolute error was 1.68 eV (2.7% of the mean size) in ωB97M-V, 1.68 (2.7%) in ωB97M(2) and 0.32 (2.1%) in CCSD(T) (on the 1 that gave a value). No scored case had Rh or Ir.", "enthalpy_at_25_°C_eV": {"CCSD(T)": -5.28, "ωB97M-V": -4.76, "ωB97M(2)": -4.59}}}, "doses": [{"dose": "Mo(CH2CHCH2)Cp(CO)2", "sum": "Mo(CH2CHCH2)Cp(CO)2(g) → Mo(s) + CH3CHCH2(g) + 2 CO(g) + 5/2 C2* + 4 H*", "steps": [{"step": "Mo(CH2CHCH2)Cp(CO)2(g) → Mo(CH2CHCH2)Cp(CO)2*", "rev-vdW-DF2": [-4.98, 0.0, 3.7, 3.7, 3.6], "r²SCAN+rVV10": [-5.6, 0.0, 3.7, 3.7, 3.6], "optB88-vdW": [-4.72, 0.0, 3.7, 3.7, 3.6], "RPBE": [-2.25, 0.0, 3.7, 3.7, 3.6]}, {"step": "Mo(CH2CHCH2)Cp(CO)2* → Mo(cyclo[CCHCHCHCH])(CH2CHCH2)(CO)2* + H*", "rev-vdW-DF2": [0.0, 0.69, 6.6, 7.6, 8.3], "r²SCAN+rVV10": [-0.04, 0.74, 6.1, 7.2, 7.9], "optB88-vdW": [-0.01, 0.78, 5.7, 6.8, 7.6], "RPBE": [-0.02, 0.9, 4.4, 5.8, 6.7], "bonds_at_the_saddle": "C–H 1.53 Å", "log10_prefactor": 13.6}, {"step": "Mo(cyclo[CCHCHCHCH])(CH2CHCH2)(CO)2* → Mo(CH2CHCH2)(CO)2* + cyclo[CCHCHCHCH]*", "rev-vdW-DF2": [-0.93, 0.36, 9.1, 9.7, 10.2], "r²SCAN+rVV10": [-1.05, 0.47, 7.9, 8.8, 9.4], "optB88-vdW": [-0.85, 0.36, 9.1, 9.7, 10.2], "RPBE": [-0.83, 0.58, 6.7, 7.8, 8.6], "bonds_at_the_saddle": "Mo–C 2.54 Å", "log10_prefactor": 12.9}, {"step": "Mo(CH2CHCH2)(CO)2* → Mo(CH2CHCH2)(CO)* + CO*", "rev-vdW-DF2": [0.06, 0.1, 12.0, 12.2, 12.3], "r²SCAN+rVV10": [0.11, 0.11, 12.1, 12.3, 12.4], "optB88-vdW": [0.08, 0.09, 12.1, 12.3, 12.4], "RPBE": [-0.07, 0.04, 12.6, 12.7, 12.7], "bonds_at_the_saddle": "Mo–C 2.76 Å", "log10_prefactor": 13.0}, {"step": "Mo(CH2CHCH2)(CO)* → Mo(CH2CHCH2)* + CO*", "rev-vdW-DF2": [-0.13, 0.06, 12.1, 12.3, 12.3], "r²SCAN+rVV10": [-0.11, 0.03, 12.4, 12.5, 12.5], "optB88-vdW": [-0.11, 0.05, 12.2, 12.3, 12.4], "RPBE": [-0.23, 0.03, 12.5, 12.5, 12.6], "bonds_at_the_saddle": "Mo–C 2.51 Å", "log10_prefactor": 12.8}, {"step": "cyclo[CCHCHCHCH]* → cyclo[CCCHCHCH]* + H*", "rev-vdW-DF2": [-0.74, 0.36, 10.8, 11.1, 11.4], "r²SCAN+rVV10": [-0.84, 0.35, 10.9, 11.2, 11.5], "optB88-vdW": [-0.61, 0.53, 8.9, 9.6, 10.1], "RPBE": [-0.52, 0.62, 8.0, 8.9, 9.5], "bonds_at_the_saddle": "C–H 1.45 Å", "log10_prefactor": 14.3}, {"step": "cyclo[CCCHCHCH]* → CHCHCHCC*", "rev-vdW-DF2": [-0.28, 0.9, 4.4, 6.0, 7.1], "r²SCAN+rVV10": [-0.32, 0.9, 4.4, 6.0, 7.1], "optB88-vdW": [-0.26, 0.94, 3.9, 5.6, 6.8], "RPBE": [-0.19, 0.99, 3.4, 5.2, 6.4], "bonds_at_the_saddle": "C–C 1.89 Å", "log10_prefactor": 13.9}, {"step": "CHCHCHCC* → CCHCHCC* + H*", "rev-vdW-DF2": [-0.03, 0.69, 7.7, 8.7, 9.4], "r²SCAN+rVV10": [-0.03, 0.73, 7.2, 8.3, 9.1], "optB88-vdW": [0.03, 0.77, 6.8, 8.0, 8.8], "RPBE": [0.04, 0.73, 7.3, 8.3, 9.1], "bonds_at_the_saddle": "C–H 1.63 Å", "log10_prefactor": 14.8}, {"step": "Mo(CH2CHCH2)* → Mo* + CH2CHCH2*", "rev-vdW-DF2": [0.29, 0.6, 6.8, 7.9, 8.7], "r²SCAN+rVV10": [0.36, 0.69, 5.9, 7.2, 8.0], "optB88-vdW": [0.25, 0.56, 7.3, 8.3, 9.0], "RPBE": [0.4, 0.73, 5.5, 6.8, 7.7], "bonds_at_the_saddle": "Mo–C 2.95 Å", "log10_prefactor": 13.2}, {"step": "CCHCHCC* → CHCC* + CHC*", "rev-vdW-DF2": [-0.33, 1.19, 2.0, 4.1, 5.5], "r²SCAN+rVV10": [-0.54, 1.13, 2.6, 4.6, 6.0], "optB88-vdW": [-0.25, 1.29, 0.9, 3.1, 4.7], "RPBE": [-0.26, 1.32, 0.6, 2.9, 4.5], "bonds_at_the_saddle": "C–C 1.85 Å", "log10_prefactor": 14.5}, {"step": "CHCC* → CHC* + C*", "rev-vdW-DF2": [-0.22, 1.13, 1.0, 3.1, 4.5], "r²SCAN+rVV10": [-0.22, 1.21, 0.1, 2.3, 3.9], "optB88-vdW": [-0.15, 1.08, 1.5, 3.5, 4.9], "RPBE": [-0.11, 1.06, 1.7, 3.6, 5.0], "bonds_at_the_saddle": "C–C 2.00 Å", "log10_prefactor": 13.0}, {"step": "CHC* → C2* + H*", "times": "2", "rev-vdW-DF2": [-0.3, 0.45, 9.4, 10.1, 10.6], "r²SCAN+rVV10": [-0.37, 0.44, 9.4, 10.1, 10.6], "optB88-vdW": [-0.32, 0.48, 9.1, 9.8, 10.3], "RPBE": [-0.32, 0.45, 9.3, 10.0, 10.5], "bonds_at_the_saddle": "C–H 1.50 Å", "log10_prefactor": 14.0}, {"step": "CH2CHCH2* + H* → CH3CHCH2*", "rev-vdW-DF2": [0.27, 0.55, 6.6, 7.7, 8.4], "r²SCAN+rVV10": [0.35, 0.62, 5.9, 7.1, 7.9], "optB88-vdW": [0.28, 0.61, 5.9, 7.1, 7.9], "RPBE": [0.27, 0.6, 6.1, 7.2, 8.0], "bonds_at_the_saddle": "C–H 1.50 Å", "log10_prefactor": 12.5}, {"step": "CH3CHCH2* → CH3CHCH2(g)", "rev-vdW-DF2": [1.52, 1.52, 1.3, 4.1, 6.1], "r²SCAN+rVV10": [1.77, 1.77, -1.4, 1.9, 4.2], "optB88-vdW": [1.46, 1.46, 1.9, 4.6, 6.5], "RPBE": [0.54, 0.54, 11.8, 12.8, 13.1], "log10_prefactor": 17.5}, {"step": "CO* → CO(g)", "times": "2", "rev-vdW-DF2": [2.03, 2.03, -5.0, -1.3, 1.3], "r²SCAN+rVV10": [2.18, 2.18, -6.6, -2.6, 0.1], "optB88-vdW": [1.92, 1.92, -3.8, -0.3, 2.1], "RPBE": [1.42, 1.42, 1.5, 4.0, 5.8], "log10_prefactor": 16.6}, {"step": "2 C* → C2*", "times": "1/2", "rev-vdW-DF2": [-0.78, 1.27, -0.8, 1.6, 3.3], "r²SCAN+rVV10": [-0.82, 1.28, -0.8, 1.6, 3.2], "optB88-vdW": [-0.76, 1.18, 0.2, 2.4, 4.0], "RPBE": [-0.76, 1.16, 0.5, 2.6, 4.2], "bonds_at_the_saddle": "C–C 3.21 Å", "log10_prefactor": 12.8}, {"step": "Mo* → Mo(s)", "reaction_energy_eV": {"rev-vdW-DF2": -0.21, "r²SCAN+rVV10": -0.24, "optB88-vdW": -0.19, "RPBE": -0.17}}]}, {"dose": "N2H4", "sum": "7 N2H4(g) + 5/2 C2* + 4 H* → 5 HCN(g) + 9 NH3(g)", "steps": [{"step": "N2H4(g) → N2H4*", "times": "7", "rev-vdW-DF2": [-1.47, 0.0, 5.2, 5.1, 5.1], "r²SCAN+rVV10": [-1.61, 0.0, 5.2, 5.1, 5.1], "optB88-vdW": [-1.46, 0.0, 5.2, 5.1, 5.1], "RPBE": [-0.7, 0.0, 5.2, 5.1, 5.1]}, {"step": "N2H4* → NH2NH* + H*", "rev-vdW-DF2": [-1.15, 0.46, 9.6, 10.2, 10.6], "r²SCAN+rVV10": [-1.28, 0.47, 9.5, 10.1, 10.5], "optB88-vdW": [-1.17, 0.5, 9.2, 9.9, 10.3], "RPBE": [-1.06, 0.57, 8.4, 9.2, 9.7], "bonds_at_the_saddle": "N–H 1.32 Å", "log10_prefactor": 14.2}, {"step": "N2H4* → 2 NH2*", "times": "6", "rev-vdW-DF2": [-2.86, 0.26, 11.2, 11.6, 11.9], "r²SCAN+rVV10": [-3.1, 0.33, 10.4, 11.0, 11.3], "optB88-vdW": [-2.92, 0.22, 11.6, 11.9, 12.2], "RPBE": [-2.84, 0.28, 11.0, 11.5, 11.8], "bonds_at_the_saddle": "N–N 1.74 Å", "log10_prefactor": 13.9}, {"step": "NH2NH* → NH2* + NH*", "rev-vdW-DF2": [-1.98, 0.35, 10.4, 10.9, 11.3], "r²SCAN+rVV10": [-2.1, 0.44, 9.4, 10.2, 10.7], "optB88-vdW": [-1.98, 0.31, 10.8, 11.3, 11.6], "RPBE": [-1.81, 0.34, 10.5, 11.0, 11.4], "bonds_at_the_saddle": "N–N 1.85 Å", "log10_prefactor": 14.0}, {"step": "C2* → 2 C*", "times": "5/2", "rev-vdW-DF2": [0.78, 2.05, -8.8, -5.0, -2.3], "r²SCAN+rVV10": [0.82, 2.1, -9.3, -5.4, -2.7], "optB88-vdW": [0.76, 1.94, -7.6, -4.0, -1.5], "RPBE": [0.76, 1.92, -7.4, -3.8, -1.3], "bonds_at_the_saddle": "C–C 3.21 Å", "log10_prefactor": 13.1}, {"step": "NH2* + NH* → NH3* + N*", "times": "9", "rev-vdW-DF2": [0.32, 0.81, 5.5, 6.8, 7.7], "r²SCAN+rVV10": [0.39, 0.92, 4.4, 5.9, 6.9], "optB88-vdW": [0.33, 0.83, 5.3, 6.6, 7.6], "RPBE": [0.14, 0.78, 5.8, 7.0, 7.9], "bonds_at_the_saddle": "N–H 1.21 Å, N–H 1.47 Å", "log10_prefactor": 13.9}, {"step": "NH2* + N* → 2 NH*", "times": "4", "rev-vdW-DF2": [0.09, 0.67, 6.9, 7.9, 8.6], "r²SCAN+rVV10": [0.13, 0.69, 6.7, 7.7, 8.4], "optB88-vdW": [0.15, 0.73, 6.3, 7.4, 8.2], "RPBE": [0.37, 0.81, 5.5, 6.7, 7.6], "bonds_at_the_saddle": "N–H 1.21 Å, H–N 1.44 Å", "log10_prefactor": 13.8}, {"step": "NH3* → NH3(g)", "times": "9", "rev-vdW-DF2": [1.09, 1.09, 4.3, 6.1, 7.3], "r²SCAN+rVV10": [1.2, 1.2, 3.1, 5.1, 6.5], "optB88-vdW": [1.09, 1.09, 4.3, 6.1, 7.3], "RPBE": [0.68, 0.68, 8.6, 9.7, 10.4], "log10_prefactor": 15.7}, {"step": "C* + N* → CN*", "times": "5", "rev-vdW-DF2": [0.18, 0.96, 3.0, 4.8, 6.1], "r²SCAN+rVV10": [0.16, 1.02, 2.4, 4.3, 5.6], "optB88-vdW": [0.2, 0.99, 2.7, 4.5, 5.8], "RPBE": [0.17, 0.96, 3.0, 4.8, 6.0], "bonds_at_the_saddle": "C–N 1.98 Å", "log10_prefactor": 13.2}, {"step": "CN* + H* → HCN*", "times": "5", "rev-vdW-DF2": [0.33, 0.73, 5.0, 6.4, 7.4], "r²SCAN+rVV10": [0.4, 0.79, 4.4, 5.9, 7.0], "optB88-vdW": [0.34, 0.79, 4.5, 6.0, 7.0], "RPBE": [0.37, 0.77, 4.6, 6.1, 7.1], "bonds_at_the_saddle": "C–H 1.48 Å", "log10_prefactor": 12.9}, {"step": "HCN* → HCN(g)", "times": "5", "rev-vdW-DF2": [2.85, 2.85, -13.3, -8.0, -4.4], "r²SCAN+rVV10": [3.1, 3.1, -16.0, -10.2, -6.2], "optB88-vdW": [2.64, 2.64, -11.1, -6.2, -2.8], "RPBE": [1.91, 1.91, -3.3, 0.2, 2.7], "log10_prefactor": 17.0}]}]}, "competing_reactions": {"fastest_steps_of_each_reactant_and_ligand": {"Mo(CH2CHCH2)Cp(CO)2*": [{"step": "Mo(CH2CHCH2)Cp(CO)2* → Mo(CH2CHCH2)Cp(CO)* + CO*", "rev-vdW-DF2": [-0.41, 0.57, 7.1, 8.0, 8.7], "r²SCAN+rVV10": [-0.44, 0.56, 7.3, 8.2, 8.8], "optB88-vdW": [-0.29, 0.65, 6.3, 7.4, 8.1], "RPBE": [-0.18, 0.86, 4.0, 5.5, 6.5], "bonds_at_the_saddle": "Mo–C 3.14 Å", "log10_prefactor": 13.1}, {"step": "Mo(CH2CHCH2)Cp(CO)2* → Mo(cyclo[CCHCHCHCH])(CH2CHCH2)(CO)2* + H*", "values": "as above"}, {"step": "Mo(CH2CHCH2)Cp(CO)2* → Mo(CH2CCH2)Cp(CO)2* + H*", "rev-vdW-DF2": [-0.39, 0.96, 3.5, 5.1, 6.2], "r²SCAN+rVV10": [-0.39, 1.1, 2.0, 3.9, 5.2], "optB88-vdW": [-0.41, 0.97, 3.4, 5.0, 6.2], "RPBE": [-0.33, 1.09, 2.2, 4.0, 5.3], "bonds_at_the_saddle": "C–H 1.63 Å", "log10_prefactor": 13.5}, {"step": "Mo(CH2CHCH2)Cp(CO)2* → Mo(CH2CHCH2)Cp(CO)2(g)", "rev-vdW-DF2": [4.98, 4.98, -34.2, -24.8, -18.2], "r²SCAN+rVV10": [5.6, 5.6, -40.8, -30.3, -22.9], "optB88-vdW": [4.72, 4.72, -31.5, -22.6, -16.3], "RPBE": [2.25, 2.25, -5.2, -0.8, 2.2], "log10_prefactor": 19.0}], "N2H4*": [{"step": "N2H4* → 2 NH2*", "values": "as above"}, {"step": "N2H4* → NH2NH* + H*", "values": "as above"}, {"step": "N2H4* → N2H4(g)", "rev-vdW-DF2": [1.47, 1.47, 1.8, 4.4, 6.2], "r²SCAN+rVV10": [1.61, 1.61, 0.4, 3.3, 5.2], "optB88-vdW": [1.46, 1.46, 2.0, 4.6, 6.3], "RPBE": [0.7, 0.7, 10.1, 11.2, 12.0], "log10_prefactor": 17.4}], "CH2CHCH2*": [{"step": "CH2CHCH2* → CH2CCH2* + H*", "rev-vdW-DF2": [-0.09, 0.75, 6.2, 7.4, 8.2], "r²SCAN+rVV10": [-0.12, 0.8, 5.6, 6.9, 7.8], "optB88-vdW": [-0.06, 0.81, 5.6, 6.8, 7.7], "RPBE": [-0.01, 0.82, 5.5, 6.7, 7.6], "bonds_at_the_saddle": "C–H 1.71 Å", "log10_prefactor": 14.0}], "(Cp)*": [{"step": "(Cp)* → cyclo[CCHCHCHCH]* + H*", "rev-vdW-DF2": [-0.03, 0.94, 4.0, 5.5, 6.6], "r²SCAN+rVV10": [-0.14, 0.99, 3.5, 5.1, 6.2], "optB88-vdW": [0.03, 1.03, 3.1, 4.8, 5.9], "RPBE": [0.1, 1.05, 2.9, 4.6, 5.8], "bonds_at_the_saddle": "C–H 1.58 Å", "log10_prefactor": 13.8}], "CO*": [{"step": "CO* → C* + O*", "rev-vdW-DF2": [-0.9, 0.64, 6.4, 7.5, 8.3], "r²SCAN+rVV10": [-0.99, 0.66, 6.3, 7.4, 8.2], "optB88-vdW": [-0.9, 0.64, 6.4, 7.5, 8.3], "RPBE": [-0.62, 0.81, 4.6, 6.0, 7.0], "bonds_at_the_saddle": "C–O 1.76 Å", "log10_prefactor": 13.2}, {"step": "CO* → CO(g)", "values": "as above"}]}, "the_precursor_alone": {"about": "One dose and purge of the precursor on the clean face at 400 °C, in rev-vdW-DF2's simulation.", "gases_given_off_less_taken_up_per_nm2": {"H2(g)": 6.5, "CO(g)": 2.2, "Mo(CH2CHCH2)Cp(CO)2(g)": -1.4, "CH3CHCH2(g)": 0.078, "CH2CCH2(g)": 0.071}, "left_on_each_nm2": {"C2*": 5.6, "Mo*": 0.97, "O*": 0.55}, "one_of_its_routes": "Mo(CH2CHCH2)Cp(CO)2(g) → Mo(s) + 2 CO(g) + 5 H2(g) + 4 C2*", "steps": [{"step": "Mo(CH2CHCH2)Cp(CO)2(g) → Mo(CH2CHCH2)Cp(CO)2*", "values": "as above"}, {"step": "Mo(CH2CHCH2)Cp(CO)2* → Mo(CH2CHCH2)Cp(CO)* + CO*", "values": "as above"}, {"step": "Mo(CH2CHCH2)Cp(CO)* → Mo(CH2CHCH2)(Cp)* + CO*", "rev-vdW-DF2": [-0.31, 0.02, 12.7, 12.7, 12.8], "r²SCAN+rVV10": [-0.31, 0.01, 12.8, 12.8, 12.8], "optB88-vdW": [-0.29, 0.01, 12.8, 12.8, 12.8], "RPBE": [-0.53, 0.0, 12.9, 12.9, 12.9], "bonds_at_the_saddle": "Mo–C 2.41 Å", "log10_prefactor": 12.9}, {"step": "Mo(CH2CHCH2)(Cp)* → Mo(Cp)* + CH2CHCH2*", "rev-vdW-DF2": [-0.43, 0.4, 9.5, 10.1, 10.6], "r²SCAN+rVV10": [-0.45, 0.39, 9.6, 10.2, 10.7], "optB88-vdW": [-0.54, 0.43, 9.2, 9.9, 10.4], "RPBE": [-0.85, 0.59, 7.5, 8.5, 9.2], "bonds_at_the_saddle": "Mo–C 2.95 Å", "log10_prefactor": 13.7}, {"step": "Mo(Cp)* → Mo(cyclo[CCHCHCHCH])* + H*", "rev-vdW-DF2": [0.25, 1.21, 1.3, 3.3, 4.7], "r²SCAN+rVV10": [0.19, 1.29, 0.4, 2.6, 4.1], "optB88-vdW": [0.32, 1.26, 0.8, 2.8, 4.3], "RPBE": [0.67, 1.32, 0.1, 2.3, 3.9], "bonds_at_the_saddle": "C–H 1.67 Å", "log10_prefactor": 14.0}, {"step": "Mo(cyclo[CCHCHCHCH])* → Mo* + cyclo[CCHCHCHCH]*", "rev-vdW-DF2": [0.21, 0.76, 4.9, 6.3, 7.2], "r²SCAN+rVV10": [0.27, 0.83, 4.1, 5.6, 6.7], "optB88-vdW": [0.18, 0.75, 5.0, 6.3, 7.3], "RPBE": [0.13, 0.78, 4.6, 6.0, 7.0], "bonds_at_the_saddle": "Mo–C 2.76 Å", "log10_prefactor": 12.9}, {"step": "cyclo[CCHCHCHCH]* → cyclo[CCCHCHCH]* + H*", "values": "as above"}, {"step": "cyclo[CCCHCHCH]* → CHCHCHCC*", "values": "as above"}, {"step": "CHCHCHCC* → CCHCHCC* + H*", "values": "as above"}, {"step": "CCHCHCC* → CHCC* + CHC*", "values": "as above"}, {"step": "CH2CHCH2* → CH2CCH2* + H*", "values": "as above"}, {"step": "CH2CCH2* → CH2CCH* + H*", "rev-vdW-DF2": [-0.79, 0.25, 11.6, 11.8, 11.9], "r²SCAN+rVV10": [-0.9, 0.22, 11.8, 12.0, 12.1], "optB88-vdW": [-0.63, 0.44, 9.5, 10.0, 10.4], "RPBE": [-0.56, 0.51, 8.8, 9.5, 10.0], "bonds_at_the_saddle": "C–H 1.46 Å", "log10_prefactor": 13.9}, {"step": "CH2CCH* → CH2CC* + H*", "rev-vdW-DF2": [-0.34, 0.53, 8.7, 9.5, 10.1], "r²SCAN+rVV10": [-0.4, 0.53, 8.6, 9.4, 10.1], "optB88-vdW": [-0.36, 0.55, 8.4, 9.3, 9.9], "RPBE": [-0.38, 0.53, 8.6, 9.5, 10.1], "bonds_at_the_saddle": "C–H 1.53 Å", "log10_prefactor": 14.1}, {"step": "CH2CC* → CHCC* + H*", "rev-vdW-DF2": [-0.01, 0.7, 6.9, 8.0, 8.8], "r²SCAN+rVV10": [-0.11, 0.71, 6.9, 8.0, 8.8], "optB88-vdW": [0.02, 0.78, 6.1, 7.4, 8.2], "RPBE": [0.06, 0.79, 5.9, 7.2, 8.1], "bonds_at_the_saddle": "C–H 1.50 Å", "log10_prefactor": 14.2}, {"step": "CHCC* → CCC* + H*", "times": "2", "rev-vdW-DF2": [0.58, 1.24, 0.6, 2.7, 4.2], "r²SCAN+rVV10": [0.55, 1.25, 0.6, 2.7, 4.2], "optB88-vdW": [0.56, 1.3, -0.1, 2.2, 3.7], "RPBE": [0.61, 1.38, -0.8, 1.5, 3.2], "bonds_at_the_saddle": "C–H 1.56 Å", "log10_prefactor": 13.6}, {"step": "CCC* → C2* + C*", "times": "2", "rev-vdW-DF2": [-1.1, 0.71, 5.5, 6.8, 7.7], "r²SCAN+rVV10": [-1.14, 0.76, 5.0, 6.4, 7.4], "optB88-vdW": [-1.02, 0.68, 5.9, 7.1, 8.0], "RPBE": [-1.04, 0.64, 6.3, 7.4, 8.2], "bonds_at_the_saddle": "C–C 1.97 Å", "log10_prefactor": 13.1}, {"step": "CHC* → C2* + H*", "values": "as above"}, {"step": "CO* → CO(g)", "times": "2", "values": "as above"}, {"step": "2 C* → C2*", "values": "as above"}, {"step": "2 H* → H2*", "times": "5", "rev-vdW-DF2": [0.9, 1.0, 2.9, 4.7, 6.0], "r²SCAN+rVV10": [1.05, 1.12, 1.6, 3.7, 5.1], "optB88-vdW": [0.91, 1.03, 2.6, 4.5, 5.8], "RPBE": [0.9, 1.0, 2.9, 4.7, 6.0], "bonds_at_the_saddle": "H–H 1.21 Å", "log10_prefactor": 13.5}, {"step": "H2* → H2(g)", "times": "5", "rev-vdW-DF2": [0.22, 0.22, 12.4, 12.7, 12.9], "r²SCAN+rVV10": [0.3, 0.3, 11.6, 12.0, 12.3], "optB88-vdW": [0.19, 0.19, 12.8, 13.0, 13.1], "RPBE": [0.03, 0.03, 13.0, 13.1, 13.1], "log10_prefactor": 14.7}, {"step": "Mo* → Mo(s)", "values": "as above"}]}, "by_thermodynamics": {"about": "Each reactant's most favourable overall reaction by itself or with the film, whatever its rate, among the calculated solids and this network's gases, by rev-vdW-DF2's free energy at 300 °C.", "Mo(CH2CHCH2)Cp(CO)2": {"reaction": "20 Mo(s) + Mo(CH2CHCH2)Cp(CO)2(g) → 10 Mo2C(s) + MoO2(s) + 5 H2(g)", "electronic energy, and free energy at 200, 300 and 400 °C with each gas at 1 bar, in eV": {"rev-vdW-DF2": [-9.21, -12.23, -12.58, -12.96], "r²SCAN+rVV10": [-8.45, -11.48, -11.83, -12.21], "optB88-vdW": [-8.87, -11.89, -12.24, -12.62], "RPBE": [-5.31, -8.34, -8.69, -9.06]}, "agreement": "The functionals agree on the sign at 300 °C, where they differ by up to 3.89 eV, or 34% of its mean size."}, "N2H4": {"reaction": "4 Mo(s) + N2H4(g) → 2 Mo2N(s) + 2 H2(g)", "electronic energy, and free energy at 200, 300 and 400 °C with each gas at 1 bar, in eV": {"rev-vdW-DF2": [-2.49, -3.43, -3.52, -3.62], "r²SCAN+rVV10": [-2.29, -3.23, -3.32, -3.42], "optB88-vdW": [-2.59, -3.53, -3.63, -3.73], "RPBE": [-1.28, -2.22, -2.32, -2.42]}, "agreement": "The functionals agree on the sign at 300 °C, where they differ by up to 1.31 eV, or 41% of its mean size."}}, "decomposition_in_the_gas": {"method": "Single points in Gaussian bases in our DFT code, on PBE0-D3(BJ) structures, for the single steps that a search with the learned potential OrbMol-v2 found likeliest. Saddles have transition-state theory's rates, and bonds that break without one a ceiling, from rejoining at every collision. The rates are for 10 Pa of the vapour in 100 Pa of N2, and are forward ones alone, so less is lost where the products rejoin. Surfaces, chains and routes of several steps aren't counted, and can be far faster. Against 5 measured rates of silanes' and aluminium alkyls' eliminations at high pressure, the rates were off by a mean factor of 18.1 in ωB97M-V, 19.8 in PBE0-D3(BJ) and 86.0 in r²SCAN-D4. As free-energy barriers, in ωB97M-V, 8 differences between them of over 0.2 eV (0.68 on average) were 29% off, and 100% had the right sign. So ωB97M-V missed our pass mark (tenfold, with differences under 50% off and 85% right in sign). No transition metal's rate was checked, nor the slowing at low pressure. These rates aren't in the simulation.", "Mo(CH2CHCH2)Cp(CO)2": {"fastest_at_400_°C": "Mo(CH2CHCH2)Cp(CO)2 → Mo(CH2CHCH2)Cp(CO) + CO", "log10 of a ceiling on the calculated channels' forward rate per second at 200, 300 and 400 °C": {"ωB97M-V": [-2.1, 1.5, 4.0], "PBE0-D3(BJ)": [-6.0, -1.7, 1.3], "r²SCAN-D4": [-6.8, -2.4, 0.7], "ωB97M(2)": [-4.1, -0.2, 2.6], "CCSD(T)": [-3.4, 0.4, 3.1]}}, "N2H4": {"fastest_at_400_°C": "N2H4 → 2 NH2", "doubts": ["The total lacks N2H4 → NHNH + H2, which has no rate but may be faster."], "log10 of a ceiling on the calculated channels' forward rate per second at 200, 300 and 400 °C": {"ωB97M-V": [-16.7, -11.6, -8.0], "PBE0-D3(BJ)": [-16.1, -11.1, -7.6], "r²SCAN-D4": [-13.5, -9.0, -5.9], "ωB97M(2)": [-16.8, -11.7, -8.1], "CCSD(T)": [-15.6, -10.7, -7.3]}}}}, "simulated_growth": {"about": "Simulated every 25 °C. Growth is the metal's atoms a nm² in the last cycle, and counts from 0.15. It's unlimited, as in chemical vapour deposition, if it's over 30 or if a dose of the precursor by itself still deposits over a quarter as much after 200 to 1,900 s of it, on the shared steps, which lack any traps or routes that this cycle's add. That deposit may then still be changing, by tenfold or more. What one reactant deposits otherwise is named at about that share, and etching is a net loss of the metal. Such rates assume an endless supply of gas. Self-limited growth needn't be saturated, since the cycle may clear the residues that stop a reactant by itself. A window is where growth is self-limited, the metal's share of the deposit is within 9 at.% of the film's, the precursor doesn't go on depositing with its residues, and no foreign solid is named. One is named only if it's favoured at the end of every dose (in unlimited growth, of the precursor's), among the elements and the incomplete set of compounds, nearly all binary, that were calculated. The face also has to hold over one atom a nm² of each of its foreign elements, even if only in whole ligands, so a solid may be favoured within a window too. Of several, the one that gains most for each of its atoms is named, though another may be more stable. All four functionals put every checked deposition from a halide, a carbonyl or RuO4 too far uphill, by about half of its enthalpy's mean size, so a lack of growth, or etching, may be false even where they agree.", "doubt": "As the precursor lands, a ligand already lets go of much of its hold on the metal, so its binding includes that, and its first barriers aren't those of the whole molecule. Whether a search finds such a form is partly chance, and can make similar precursors' binding differ by over 2 eV. The precursor's carbon has no sink in the model's main runs, so any that stays shuts the face, and limits the growth by assumption. A lack of deposition by the precursor alone, or a window's upper end, is therefore no sign that it's stable. In the other limit, if its carbon can also become graphite with no barrier, which may be too easy, the precursor alone first goes on depositing at 150 °C in rev-vdW-DF2. Only bare C atoms and chains become graphite, so any other fragments can jam the face, and delay that by over 100 K. Near or below the simulated amounts of N*, DFT's layers rebuild the face or react, so their saturation is unsure, and a real face may go on reacting.", "rev-vdW-DF2": {"outcomes": {"50 to 75 °C": "no growth of Mo, with solid MoN favoured", "100 °C": "no growth of Mo, with solid MoC favoured", "125 to 225 °C": "no growth of Mo, with solid C favoured", "250 to 275 °C": "no growth of Mo, with solid MoC favoured", "300 °C": "no growth of Mo, with solid Mo2C favoured", "325 to 450 °C": "no growth of Mo, with solid MoC favoured", "475 to 650 °C": "no growth of Mo, with solid Mo2C favoured"}, "°C": [100, 150, 200, 250, 300, 350, 400], "Mo in a cycle": [0, 0, 0, 0, 0, 0, 0], "Mo from the precursor alone, with no sink for its carbon": [0.0064, 0, 0, 0, 0, 0, 0], "Mo from the precursor alone, if its residues can form solids, and its carbon graphite, with no barrier": [0.0073, 1.1, 3.2, 32, 110, 85, 86], "C left in broken ligands by its first dose": [6.3, 13, 12, 10, 11, 11, 11], "at_400_°C_where_the_cycles_give_no_growth": {"left_on_each_nm2": {"N*": 6.9, "C2*": 5.7, "Mo*": 0.97, "O*": 0.21}, "most_limiting_step": "The face is still slowly filling with C, of which the doses remove less than they bring."}}, "r²SCAN+rVV10": {"outcomes": {"50 to 75 °C": "no growth of Mo, with solid MoN favoured", "100 °C": "no growth of Mo, with solid MoC favoured", "125 to 225 °C": "no growth of Mo, with solid C favoured", "250 to 525 °C": "no growth of Mo, with solid MoC favoured", "550 to 650 °C": "no growth of Mo, with solid Mo2C favoured"}, "°C": [100, 150, 200, 250, 300, 350, 400], "Mo in a cycle": [0, 0, 0, 0, 0, 0, 0], "Mo from the precursor alone, with no sink for its carbon": [0.013, 0, 0, 0, 0, 0, 0], "Mo from the precursor alone, if its residues can form solids, and its carbon graphite, with no barrier": [0.01, 0.57, 5.6, 110, 1300, 8200, 28000], "still_changing_in_the_last_cycle": "50 °C", "C left in broken ligands by its first dose": [6.5, 11, 13, 12, 11, 11, 10], "at_400_°C_where_the_cycles_give_no_growth": {"left_on_each_nm2": {"N*": 8.2, "C2*": 5.3, "O*": 1.1, "Mo*": 0.56}, "most_limiting_step": "The face is still slowly filling with C, of which the doses remove less than they bring."}}, "optB88-vdW": {"outcomes": {"50 to 75 °C": "no growth of Mo, with solid MoN favoured", "100 °C": "no growth of Mo, with solid MoC favoured", "125 to 225 °C": "no growth of Mo, with solid C favoured", "250 °C": "no growth of Mo, with solid MoO2 favoured", "275 to 450 °C": "no growth of Mo, with solid MoC favoured", "475 to 625 °C": "no growth of Mo, with solid Mo2C favoured", "650 °C": "self-limited growth, with solid Mo2C favoured"}, "°C": [100, 150, 200, 250, 300, 350, 400], "Mo in a cycle": [0, 0, 0, 0, 0, 0, 0], "Mo from the precursor alone, with no sink for its carbon": [0.0066, 0, 0, 0, 0, 0, 0], "Mo from the precursor alone, if its residues can form solids, and its carbon graphite, with no barrier": [0.0067, 0.17, 1.1, 1.6, 0.47, 0.96, 11], "C left in broken ligands by its first dose": [7.1, 12, 12, 11, 10, 10, 10], "at_400_°C_where_the_cycles_give_no_growth": {"left_on_each_nm2": {"N*": 7.5, "C2*": 5.8, "Mo*": 1.2}, "most_limiting_step": "C2* → 2 C*, in the dose and purge of N2H4. Its barrier on the bare face is 1.94 eV. Made ten times faster both ways, it raises the growth a few cycles later from 0.0036 to 0.0095, the most of 51 tried that pile up no residue. Over the last 20 of 200 more cycles the mean growth is 0.0095 with that haste, and 0.0036 without."}}, "RPBE": {"outcomes": {"50 to 150 °C": "no growth of Mo, with solid C favoured", "175 to 575 °C": "no growth of Mo, with solid Mo2C favoured", "600 to 650 °C": "self-limited growth, with solid Mo2C favoured"}, "°C": [100, 150, 200, 250, 300, 350, 400], "Mo in a cycle": [0, 0, 0, 0, 0, 0, 0], "Mo from the precursor alone, with no sink for its carbon": [0, 0, 0, 0, 0, 0, 0], "Mo from the precursor alone, if its residues can form solids, and its carbon graphite, with no barrier": [0, 0, 0, 0, 0, 0.0068, 0.008], "C left in broken ligands by its first dose": [10, 9.3, 9.8, 9.0, 8.9, 9.6, 9.8], "at_400_°C_where_the_cycles_give_no_growth": {"left_on_each_nm2": {"C2*": 5.8, "N*": 4.0, "Mo*": 1.9, "C*": 0.084}, "most_limiting_step": "HCN* → HCN(g), in the dose and purge of N2H4. Its barrier on the bare face is 1.91 eV. Made ten times faster both ways, it raises the growth a few cycles later from 0.0031 to 0.011, the most of 44 tried that pile up no residue. Over the last 20 of 200 more cycles the mean growth is 0.011 with that haste, and 0.0031 without."}}, "rev-vdW-DF2, if every adsorbate crowds every other": {"50 to 225 °C": "no growth of Mo, with solid C favoured", "250 to 475 °C": "no growth of Mo, with solid MoC favoured", "500 to 550 °C": "self-limited growth, with solid MoC favoured", "575 to 650 °C": "self-limited growth, with solid Mo2C favoured"}}, "one_simulated_cycle": {"about": "Cycle 100 of rev-vdW-DF2's simulation at 400 °C, on each nm². Only the largest amounts are given.", "doses": [{"dose": "Mo(CH2CHCH2)Cp(CO)2", "gases_given_off_less_taken_up": {"N2(g)": 0.13, "CO(g)": 0.0053}, "left_after_its_purge": {"N*": 6.7, "C2*": 5.7, "Mo*": 0.97, "O*": 0.21}}, {"dose": "N2H4", "gases_given_off_less_taken_up": {"H2(g)": 19000, "N2H4(g)": -9500, "N2(g)": 9500}, "left_after_its_purge": {"N*": 6.9, "C2*": 5.7, "Mo*": 0.97, "O*": 0.21}}]}, "simulated_window_up_to_400_°C": {"rev-vdW-DF2": "none", "r²SCAN+rVV10": "none", "optB88-vdW": "none", "RPBE": "none", "agreement": "No functional has one.", "rev-vdW-DF2, if every adsorbate crowds every other": "none"}}